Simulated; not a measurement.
{"step": "Si(CH3)(OC(CF3)(CHC(CF3)(O)))* → hfac* + SiCH3*", "abbreviations": {"hfac": "hexafluoroacetylacetonate, C5HO2F6"}, "face": "Ru(0001)", "about": "Part of a network of reactions for the thermal atomic layer deposition of Ru on itself. The slab was cut from the crystal at rev-vdW-DF2's lattice (a = 2.711, c = 4.276 Å), and is 6.4 Å thick, with its lowest 50% of atoms held. In rev-vdW-DF2's tests of this slab with Cl, CO and an adatom, a finer k-mesh than the energies' moved an energy of adsorption by up to 0.01 eV (0.5%), a wider cell (where the site was the same) by 0.01 eV (0.6%), and more held layers by 0.07 eV (3.3%), where the percentages are of those energies' mean size.", "method": "Plane-wave PAW DFT in our DFT code. rev-vdW-DF2 made the structures and vibrations, from starts that learned potentials proposed, and r²SCAN+rVV10, optB88-vdW and RPBE are single points on those structures. optB88-vdW is close kin to rev-vdW-DF2, so their agreement shows little, and RPBE has no dispersion, so it binds large fragments too weakly. A star marks what is adsorbed. Each fragment is alone in its cell on a clean face, where a film that grows is crowded and rough. Energies are electronic, with no zero-point energy unless they say so. The slab is Ru100, with its lowest 50 atoms held, in a cell of 1.59 nm² by 25 Å, with a dipole correction. Its k-mesh is 2×2 shifted for structures and 3×3 shifted for energies, which are extrapolated from a Gaussian smearing of 0.2 eV. Each energy had a search for lower electronic states. rev-vdW-DF2's also tested for a magnet, and the other methods have spin only where it found one. Wavenumbers are with the slab held still, so by the reduced mass the stretch of a bond to one of its atoms is too low, by up to about half where that atom is much the lighter. Reactants and products are each at their lowest found, and apart, from runs that aren't among those timed here. Atoms count as bonded within 1.22 times the sum of their covalent radii plus 0.1 Å, and hollows of different stacking aren't told apart.", "search": "The learned potential PET-MAD began 18 scans and 40 guesses with the bonds half made, and refined the lowest, which it also tried at 24 other places. Another learned potential climbed from 32 copies of the lowest tops. DFT tried 3 of the lowest paths, and a lower one may exist. Moves between sites and conformers are taken to be faster than the step. One calculator jumped between all these structures, which is the likely cause of any warning on its trajectory's energy.", "known_errors": ["Against 15 barriers of small molecules on Ru, Rh, Ir and NiAl, derived from measurements (three are those of functionals that match molecular beams, one of them RPBE), the mean absolute error was 0.41 eV (46% of the mean size) in rev-vdW-DF2, 0.50 (55%) in r²SCAN+rVV10, 0.35 (39%) in optB88-vdW and 0.16 (18%) in RPBE. On average rev-vdW-DF2 put the 7 from the gas 0.56 eV (77%) too low, the 5 splittings on the surface 0.29 eV (31%) too low and the 3 recombinations 0.28 eV (22%) too high. In rev-vdW-DF2, 29 differences between them of over 0.2 eV (0.87 on average) were 58% off, and 86% had the right sign. So rev-vdW-DF2 missed our pass mark (0.2 eV and 25%, with differences under 50% off and 85% right in sign). RPBE met it. Trends between faces are barely tested. No measured case had a halogen, a precursor or a large ligand, or was on Mo or a silicide.", "A random 162 steps were searched again on PET-MAD alone, about three times as hard and from another seed. In rev-vdW-DF2 its top was over 0.1 eV lower (about 14% of a typical barrier) in 24, and that much higher in 11. Only 10 of the lower ones were converged saddles that lead to the products, and those were at most 0.5 eV lower.", "As a test of the program alone, VASP made r²SCAN+rVV10 single points on the same structures for 1099 steps of smaller fragments without spin. Its barriers differed from our DFT code's by a mean 0.004 eV (0.6% of their mean size), and by at most 0.03."], "outcome": "The top is a saddle that was converged on DFT's forces, with a negative curvature along its mode. DFT relaxations from its two sides gave the structures before and after it. Those could stop at 0.05 eV/Å, so either may be a shelf and no true minimum.", "top_above_the_reactants_eV": {"rev-vdW-DF2": 0.28, "r²SCAN+rVV10": 0.35, "optB88-vdW": 0.29, "RPBE": 0.24, "range": "0.11 eV, 38% of their mean size (0.07 eV without RPBE)"}, "reaction_energy_eV": {"rev-vdW-DF2": -0.04, "r²SCAN+rVV10": -0.07, "optB88-vdW": 0.02, "RPBE": -0.17, "range": "0.19 eV, of values near zero (0.09 eV without RPBE)", "signs": "too near zero to tell"}, "rates": {"about": "By transition-state theory, at kT/h over the highest in free energy of the top and the two sides, with no tunnelling, diffusion or count of equivalent paths. Where two fragments meet, a constant is per site, and is to be multiplied by both coverages. The adsorbate's atoms vibrate harmonically on a rigid slab, with imaginary modes and those under 50 cm⁻¹ raised to that, which understates the entropy of what is loosely bound.", "°C": [200, 300, 400], "forward": {"rev-vdW-DF2_zero_point_change_to_the_top_eV": -0.02, "rev-vdW-DF2_prefactor_over_the_top_at_300_°C_per_s": "4.4e+12", "log10_rate_constant_per_s": {"rev-vdW-DF2": [9.8, 10.3, 10.7], "r²SCAN+rVV10": [9.1, 9.8, 10.2], "optB88-vdW": [9.7, 10.3, 10.6], "RPBE": [10.3, 10.8, 11.1], "range": [1.2, 1.0, 0.9], "range_without_RPBE": [0.7, 0.5, 0.5]}}, "backward": {"rev-vdW-DF2_zero_point_change_to_the_top_eV": -0.01, "rev-vdW-DF2_prefactor_over_the_top_at_300_°C_per_s": "1.9e+12", "log10_rate_constant_per_s": {"rev-vdW-DF2": [8.9, 9.5, 9.9], "r²SCAN+rVV10": [8.0, 8.7, 9.3], "optB88-vdW": [9.5, 10.0, 10.3], "RPBE": [8.0, 8.8, 9.3], "range": [1.5, 1.3, 1.0], "range_without_RPBE": [1.5, 1.3, 1.0]}}}, "in_rev-vdW-DF2": {"apart": {"Si(CH3)(OC(CF3)(CHC(CF3)(O)))*": "Si to 3 Ru; C to 1 Ru (×3); O to 2 Ru", "SiCH3*": "Si to 3 Ru", "hfac*": "O to 2 Ru (×2); C to 1 Ru (×2); C to 2 Ru"}, "along_the_path": {"before": {"eV_against_the_top_on_the_structures_mesh": -0.17, "parting_Si5–O6_Å": 1.86, "bonded": "Si to 3 Ru; O to 1 Ru; C to 1 Ru (×3); O to 2 Ru"}, "top": {"eV_against_the_top_on_the_structures_mesh": 0.0, "parting_Si5–O6_Å": 2.67, "bonded": "Si to 4 Ru; O to 1 Ru; C to 1 Ru (×3); O to 2 Ru"}, "after": {"eV_against_the_top_on_the_structures_mesh": -0.13, "parting_Si5–O6_Å": 3.42, "bonded": "Si to 3 Ru; O to 1 Ru; C to 1 Ru (×3); O to 2 Ru"}}, "at_the_top": {"bonds_to_the_slab_Å": {"Si5–Ru(s)": [2.31, 2.31, 2.9, 2.97], "O6–Ru(s)": [2.04], "C7–Ru(s)": [2.25], "C8–Ru(s)": [2.25], "C10–Ru(s)": [2.13], "O11–Ru(s)": [2.15, 2.19]}, "own_bonds_Å": {"C1–Si5": 1.87, "O6–C7": 1.35, "C7–C8": 1.43, "C8–C10": 1.5, "C10–O11": 1.42, "C10–C12": 1.53, "C12–F13": 1.35, "C12–F14": 1.36, "C12–F15": 1.36, "C7–C16": 1.52, "C16–F17": 1.38, "C16–F18": 1.35, "C16–F19": 1.35}, "bader_charge_e": -0.76, "bader_charges_e": {"C1": -0.74, "Si5": 1.28, "O6": -1.03, "C7": 0.54, "C8": -0.12, "C10": 0.36, "O11": -0.94, "C12": 1.72, "F13": -0.64, "F14": -0.62, "F15": -0.64, "C16": 1.71, "F17": -0.64, "F18": -0.61, "F19": -0.64}, "work_function_eV": {"clean": 5.29, "with_it": 5.24}, "d_band_centre_of_the_bonded_atoms_when_clean_eV": -1.46, "largest_move_of_a_slab_atom_Å": 0.17, "wavenumbers_cm-1": "51i 43 55 57 63 70 80 87 112 123 132 156 190 206 234 243 250 291 307 345 372 388 416 456 470 492 503 538 560 594 647 679 687 711 726 735 757 793 870 948 986 1027 1045 1064 1092 1108 1193 1196 1208 1245 1379 1383 1386 2947 3021 3031 3041", "structure_Å": "C1 0.00 0.00 3.68; H2 -0.22 -1.03 4.00; H3 -0.78 0.68 4.06; H4 0.98 0.31 4.07; Si5 0.06 0.06 1.81; O6 -2.34 -1.08 2.06; C7 -3.68 -1.00 2.19; C8 -4.53 -2.15 2.15; H9 -5.49 -2.07 2.67; C10 -4.03 -3.55 1.95; O11 -5.13 -4.41 1.73; C12 -3.19 -4.14 3.09; F13 -2.02 -3.48 3.29; F14 -3.87 -4.10 4.26; F15 -2.88 -5.44 2.86; C16 -4.08 0.16 3.10; F17 -3.50 1.33 2.68; F18 -3.63 -0.05 4.36; F19 -5.41 0.37 3.17; Ru(s) -1.95 -1.11 0.07; Ru(s) 0.85 -1.18 0.03; Ru(s) -0.60 1.34 0.01; Ru(s) 2.12 1.24 0.03; Ru(s) -4.65 -1.12 0.17; Ru(s) -3.28 -3.49 -0.04; Ru(s) -6.04 -3.52 0.00; Ru(s) -4.69 -5.76 0.05"}}, "notes": ["Whatever has over nine atoms other than H is in a wider cell than the rest. Each energy is taken against its own cell's clean slab."], "run_times": ["a search for a fragment's poses with the learned potential PET-MAD (119 atoms): 1,218 s on 16 vCPUs (AMD EPYC).", "a search for a step's saddles with the learned potential PET-MAD (119 atoms): 1,884 s on 16 vCPUs (Intel Xeon).", "rev-vdW-DF2 search for a saddle and its ends in our DFT code, with the learned potential PET-MAD choosing the steps (119 atoms): 2,983 s on 16 vCPUs (Intel Xeon).", "rev-vdW-DF2 relaxation of a slab in our DFT code (100 atoms): 82 s on 16 vCPUs (AMD EPYC).", "rev-vdW-DF2 single point on a slab in our DFT code, with a search for lower electronic states, 3 runs (100 to 119 atoms): 47 to 3,165 s each on 16 vCPUs (AMD EPYC, Intel Xeon).", "r²SCAN+rVV10 single point on a slab in our DFT code, with a search for lower electronic states, 2 runs (100 to 119 atoms): 266 to 960 s each on 16 vCPUs (AMD EPYC).", "optB88-vdW single point on a slab in our DFT code, with a search for lower electronic states, 2 runs (100 to 119 atoms): 78 to 307 s each on 16 vCPUs (AMD EPYC, Intel Xeon).", "RPBE single point on a slab in our DFT code, with a search for lower electronic states, 2 runs (100 to 119 atoms): 54 to 98 s each on 16 vCPUs (AMD EPYC).", "searches for saddles and their ends with a learned potential, and not DFT (119 atoms): 24 s on one shared H100.", "rev-vdW-DF2 force constants of an adsorbate by finite differences in our DFT code, 4 runs (119 atoms): 1,016 to 3,797 s each on 16 vCPUs (AMD EPYC, Intel Xeon)."]}